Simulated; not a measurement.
{"formula": "SrCaSn", "space_group": "Pnma", "property": "point defect", "of": {"defect": "Ca on Sr's site"}, "method": {"name": "HSE06 supercell at one k-point, with the atoms held where r²SCAN left them after a search in PBEsol, and corrected for its size", "program": "VASP 6.6.1, with our DFT code for the band gap and the permittivities, and pydefect 0.10.1 for the correction"}, "notes": ["Charges from +2 to −2 were calculated, in a supercell of 48 atoms whose images lie 12.8 Å apart. There, at one mean-value k-point, away from Γ, VASP relaxed 15 defect structures with PBEsol, and then, with r²SCAN, the best at each charge that the defect held. A relaxation stops, often at its first step in the second functional, once it is predicted to gain under 4 meV more in the first or 8 meV in the second, and that gain is counted. One that runs out of steps may have up to 50 meV left. The size correction (after Kumagai and Oba) uses a static permittivity of 22 to 23 by axis.", "An electron that might trap itself beside it wasn't sought. Only the nearest neighbours are listed, so longer bonds may be left out."], "values": {"host_band_gap_eV": 0.67, "stable_charges": [0], "transition_levels": []}, "structure": {"cell": {"a": 8.455, "b": 5.17, "c": 9.609}, "sites": [["Sr", "4c", 0.0211, 0.25, 0.1821], ["Ca", "4c", 0.1488, 0.25, 0.5714], ["Sn", "4c", 0.2652, 0.25, 0.8916]], "relaxed_in": "r²SCAN", "starting_structure": "a measured one from the Crystallography Open Database"}, "ground_state": {"method": "r²SCAN", "program": "our DFT code", "energy_above_hull_meV_per_atom": 0, "magnetic_order": "none"}, "notes_on_the_results": {"notes": ["VASP then ran HSE06 on one of the defect's structures and on the perfect cell, with the atoms held. Those are the states that were stable in r²SCAN or might become so, and the hybrid hasn't tested any other charge. The valence-band top is the perfect cell's highest level, moved by r²SCAN's step from its k-point to the true top, and the gap of 0.7 eV is HSE06's by our DFT code. These values leave out spin–orbit coupling, which narrows the ground state's gap by 0.04 eV.", "The defect is neutral at every Fermi level, with no level found in the gap. No positive state was found to be stable in the gap. No negative state was found to be stable in the gap.", "Counting from the valence-band top, the study from r²SCAN's energies, in the same gap, has no level in the gap.", "At a charge of 0, it has 5 Sn at 3.36 to 3.76 Å and 6 Ca at 3.79 to 3.93 Å, where Sr had 5 Sn at 3.47 to 3.74 Å and 6 Ca at 3.79 to 3.98 Å.", "The remaining notes are on the crystal's structure and ground state.", "At its size, the gap in r²SCAN is typically 20 to 40% too narrow, by our tests, and can be under half the real one."], "on_the_method": {"known_error": "This sort of defect wasn't checked systematically, but donors' levels deeper than 0.1 eV were 0.3 eV from measured ones on average, and anion vacancies' 0.5 eV."}}, "run_times": {"this_property": ["Our DFT code, r²SCAN single point, 2 runs (12 atoms): 11 s (24 k-points) and 19 s (90 k-points) on 4 vCPUs (AMD EPYC).", "Our DFT code, HSE06 single point with band energies (12 atoms, 54 k-points, bands at 4 k-points): 2.5 min on 32 vCPUs (AMD EPYC).", "Our DFT code, r²SCAN single point with band energies (12 atoms, 54 k-points, bands at 4 k-points): 13 s on 4 vCPUs (AMD EPYC).", "Our DFT code, r²SCAN DFPT Γ-point phonons, permittivity and Born charges with their ground state (12 atoms, 90 k-points, further k-points of its own for the field's response): 2.3 min on 16 vCPUs (AMD EPYC).", "pydefect, finite-size charge corrections, 12 runs: 2 to 3 s each on 4 vCPUs (AMD EPYC), summing to 29 s.", "Its runs, timed or not, include those on the perfect crystal, and the semilocal search for the defect's structures."]}}